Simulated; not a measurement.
{"formula": "Fe2VSe4", "space_group": "Cm", "property": "orbital make-up of the electronic states", "method": {"name": "r²SCAN+rVV10, with Löwdin's projections of the states", "program": "our DFT code", "known_error": "In our tests on 61 crystals, our DFT code and VASP agreed within 0.05 eV on a centre and 1 point on a share nine times in ten, but another choice of orbitals often changes a share by 10 to 60% of itself, and typically moves a centre by 0.1 eV, or by 0.3 for an early metal's d and 0.7 for a metal's p."}, "notes": ["Our DFT code projects the states on free atoms' orbitals, made orthogonal by Löwdin's method, and our own script averages over energy, so counts and shares are approximate.", "A shell's centre is the mean energy of the middle 80% of its filled states, over all its element's atoms, and its marks are the means around their 10% and 90% points. Its count includes its share of the bonds, so a formally empty shell has one too.", "Energies are from the Fermi level, and states are counted down to −12 eV, or −17 for V 3d and Se 4p. A shell may have gaps between its marks, so its centre is a mean and needn't be a level. Weight in a distant band can pull a mark far out, and the centre too.", "Densities of states are of both spins, and are converged to about 5%, except beside narrow peaks and in dips. Those at the Fermi level are averaged over about 0.1 eV, so beside a steep edge they take in its tail.", "The rest of the states lies in shells that aren't named, such as most elements' outer s, or in no orbital, as between the atoms. Most metals' empty p shells aren't projected on, so their neighbours' counts and shares take in part of that weight.", "These states are calculated without spin–orbit coupling, which would split Se 4p.", "The remaining notes are on the crystal's structure and ground state.", "Without a U, r²SCAN+rVV10 can turn an insulating sulfide or selenide with moments into a metal, as r²SCAN did GaV₄S₈ in our tests, though most such metals had no gap in HSE06 either.", "r²SCAN+rVV10 can give a metal moments that are too large, or that the real one lacks, and can choose the wrong order."], "caution": "The crystal's structure or ground state is in some doubt; see the notes after the results.", "structure": {"cell": {"a": 13.212, "b": 3.464, "c": 7.345, "beta": 118.43}, "sites": [["Fe", "2a", 0, 0, 0], ["Fe", "2a", 0.3084, 0, 0.8977], ["V", "2a", 0.6463, 0, 0.8963], ["Se", "2a", 0.1194, 0, 0.6415], ["Se", "2a", 0.4205, 0, 0.7231], ["Se", "2a", 0.6304, 0, 0.2163], ["Se", "2a", 0.8636, 0, 0.15]], "relaxed_in": "r²SCAN+rVV10", "starting_structure": "a calculated one from the Alexandria database"}, "values": {"filled_shells": {"Fe 3d": {"electrons_per_atom": 6.5, "centre_eV": -3.45, "lower_mark_eV": -5.2, "upper_mark_eV": -1.0}, "V 3d": {"electrons_per_atom": 3.9, "centre_eV": -2.18, "lower_mark_eV": -5.2, "upper_mark_eV": -0.7}, "Se 4p": {"electrons_per_atom": 4.5, "centre_eV": -3.52, "lower_mark_eV": -5.6, "upper_mark_eV": -1.4}}, "states_at_the_fermi_level_per_eV_per_atom": 0.48, "mean_states_per_eV_per_atom_in_ranges_from_the_fermi_level": {"−1.5 to 0 eV": 0.56, "−0.3 to 0 eV": 0.43, "0 to 0.3 eV": 0.37, "0 to 1.5 eV": 0.79}, "shares_at_the_fermi_level_percent": {"Fe 3d": 54, "Se 4p": 26, "V 3d": 17, "the rest": 3}, "states_at_the_fermi_level_per_eV_per_atom_of_its_element": {"Fe 3d": 0.9, "V 3d": 0.57, "Se 4p": 0.21}}, "ground_state": {"method": "r²SCAN+rVV10", "program": "our DFT code", "energy_above_hull_meV_per_atom": 97, "magnetic_order": "antiferromagnetic"}, "notes_on_the_results": {"notes": ["Within 1.5 eV of the Fermi level the density of states, per eV and atom and averaged over about 0.1 eV, is highest (1.38) at +0.95 eV. It stays above half of that from +0.58 to +1.33 eV. Within 1.5 eV of the Fermi level it is lowest (0.091) at +0.35 eV.", "The remaining notes are on the crystal's structure and ground state.", "The crystal's relaxation began in space group P1 with 7 atoms in the primitive cell, and ended within 0.03 Å of the higher symmetry of space group Cm.", "Another structure of this formula, one from the Materials Project in space group Cm too but with its atoms arranged differently, lies 55 meV per atom below the crystal.", "Another structure of this formula, one from the Materials Project in space group C2/m, lies 36 meV per atom below the crystal."]}, "run_times": {"this_property": ["Our DFT code, r²SCAN+rVV10 single point with density of states, 2 runs (14 atoms, 1,080-point k-mesh for the density of states, spin-polarised): 4.7 min (165 k-points) and 8.3 min (640 k-points) on 16 vCPUs (AMD EPYC)."]}}